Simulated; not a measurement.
{"formula": "K3EuSi3O8(OH)2", "space_group": "Pnma", "property": "magnetic ground state among collinear orders", "method": {"name": "r²SCAN", "program": "dft", "known_error": "On compounds whose moments are Eu's in our tests, it told rightly whether a magnet has a net moment or is an antiferromagnet in 40 of 65, gave a net moment to 25 of the 51 antiferromagnets, and gave moments to all 6 that have no magnetic order. Its competing phases and elements may have used any of our builds. Put on one zero, their energies agreed within 0.13 meV per atom in nine of ten, but about one magnetic run in fifty ended in another state."}, "notes": ["The moments are spins alone, and a site's is that within a sphere whose radius is about 0.4 of its atom's shortest bond.", "r²SCAN puts Eu's filled 4f levels too high, which narrows the gap of a compound of divalent Eu or closes it, and its volume can be 5% too small. It also binds trivalent Eu too weakly, by about 0.6 eV for each Eu atom beyond its usual error, in our test against measurement.", "Beside the open 4f shell of trivalent Ce, Eu or Yb, the gap in r²SCAN usually opens at the 4f levels, and was 4 to 8 times too narrow in our tests on five oxides."], "caution": "Some of these results are doubtful; see the notes after them.", "values": {"magnetic_order": "ferromagnetic", "kind_of_order_is_decided_in_this_method": false, "net_moment_μB_per_formula_unit": 6.0, "magnetisation_T": 0.26, "site_moments_μB": {"Eu": 5.91}, "list_of_orders": [{"order": "parallel spins", "energy_meV_per_magnetic_atom": 0}, {"order": "spins opposed in none of the Eu–Eu pairs at 5.93 Å, none at 6.92 Å and half at 6.95 Å", "energy_meV_per_magnetic_atom": 0.0}, {"order": "spins opposed in none of the Eu–Eu pairs at 5.93 Å, none at 6.92 Å and all at 6.95 Å", "energy_meV_per_magnetic_atom": 0.0}, {"order": "spins opposed in none of the Eu–Eu pairs at 5.93 Å, half at 6.92 Å and half at 6.95 Å", "energy_meV_per_magnetic_atom": 0.1}, {"order": "spins opposed in all of the Eu–Eu pairs at 5.93 Å, none at 6.92 Å and half at 6.95 Å", "energy_meV_per_magnetic_atom": 0.3}]}, "structure": {"cell": {"a": 13.238, "b": 13.584, "c": 5.932}, "sites": [["K", "4c", 0.1259, 0.25, 0.0723], ["K", "8d", 0.1368, 0.0184, 0.4165], ["Eu", "4c", 0.4574, 0.25, 0.9202], ["H", "8d", 0.0733, 0.0619, 0.8902], ["Si", "4c", 0.2486, 0.25, 0.5743], ["Si", "8d", 0.0982, 0.6006, 0.9155], ["O", "4c", 0.1283, 0.25, 0.5583], ["O", "4c", 0.2925, 0.25, 0.8253], ["O", "8d", 0.0317, 0.6274, 0.1357], ["O", "8d", 0.0411, 0.6246, 0.6835], ["O", "8d", 0.1324, 0.0178, 0.9185], ["O", "8d", 0.2102, 0.6536, 0.9295]], "relaxed_in": "r²SCAN", "starting_structure": "a calculated one from the Materials Project"}, "ground_state": {"method": "r²SCAN", "program": "dft", "energy_above_hull_meV_per_atom": 0}, "notes_on_the_results": {"notes": ["By their coarse meshes of k-points, the list's energies can be several meV off.", "The lowest orders that were compared lie within 1 meV per magnetic atom of each other, so in this method the crystal would order only below about 10 K, if at all, unless other pairs of spins couple more strongly.", "Its Eu has a moment of about 6 μB, which marks it as trivalent, or nearly so. The real trivalent ion has no moment in its ground state, since its orbital moment, which is left out here, cancels its spin. r²SCAN also puts its one empty majority-spin 4f level at or just above the Fermi level, which closes any real gap or makes it far too narrow.", "The magnetic order is undecided, since the lowest states are too close to rank with confidence. One of them has opposed spins and no net moment, and the values are for another.", "This is the lowest state found from 14 collinear starts. The list's distances and energies, per Eu, are from rougher runs with fewer k-points, on the structure relaxed from parallel spins. In the rougher runs, an opposed order at +0.6 meV per Eu has a gap in r²SCAN that is 0.14 eV wider than parallel spins'. The list leaves out further states, from +0.1 up."]}}